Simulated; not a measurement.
{"formula": "BaSrVS4", "space_group": "P2_1/m", "property": "electric field gradients and quadrupole couplings", "method": {"name": "r²SCAN+rVV10", "program": "dft", "known_error": "In our tests on 74 crystals, none a known magnet or with a U, 83 quadrupole couplings lay typically 10% from the measured ones, but small ones can be far off, and in four salts with nearly degenerate d orbitals Fe's Mössbauer splittings were mostly 1.6 to 3 times too large."}, "notes": ["The gradients are for atoms at rest. Vzz is the tensor's principal value of largest size. A coupling is the size of eQVzz/h, for the isotope's tabulated quadrupole moment Q (Stone, IAEA, INDC(NDS)-0833, 2021). A site's number counts its element's sites in the structure's order.", "The remaining notes are on the crystal's structure and ground state.", "r²SCAN+rVV10 can choose the wrong magnetic order, or give one to a crystal that really has none."], "caution": "Some of these results are doubtful; see the notes after them.", "structure": {"cell": {"a": 6.709, "b": 6.574, "c": 8.678, "beta": 108.63}, "sites": [["Ba", "2e", 0.213, 0.25, 0.4254], ["Sr", "2e", 0.2781, 0.25, 0.9527], ["V", "2e", 0.7135, 0.25, 0.8028], ["S", "2e", 0.8899, 0.25, 0.0634], ["S", "2e", 0.9149, 0.25, 0.6432], ["S", "4f", 0.5073, 0.0054, 0.2546]], "relaxed_in": "r²SCAN+rVV10", "starting_structure": "a calculated one from the Alexandria database"}, "values": {"sites": {"Ba": {"Vzz_1e21_V_per_m2": 3.56, "asymmetry": 0.77, "isotope": "137Ba", "quadrupole_coupling_size_MHz": 20.3, "highest_NQR_line_MHz": 11.1}, "Sr": {"Vzz_1e21_V_per_m2": -3.31, "asymmetry": 0.96, "isotope": "87Sr", "quadrupole_coupling_size_MHz": 24.4, "highest_NQR_line_MHz": 3.75}, "V": {"Vzz_1e21_V_per_m2": -6.04, "asymmetry": 0.18, "Vzz_axis": "at 59° to its shortest bond (to S)", "isotope": "51V", "quadrupole_coupling_size_MHz": 7.59, "highest_NQR_line_MHz": 1.62}, "S1": {"Vzz_1e21_V_per_m2": -1.8, "asymmetry": 0.96, "isotope": "33S", "quadrupole_coupling_size_MHz": 3.02, "highest_NQR_line_MHz": 1.73}, "S2": {"Vzz_1e21_V_per_m2": -1.71, "asymmetry": 0.21, "isotope": "33S", "quadrupole_coupling_size_MHz": 2.87, "highest_NQR_line_MHz": 1.45}, "S3": {"Vzz_1e21_V_per_m2": 1.72, "asymmetry": 0.95, "isotope": "33S", "quadrupole_coupling_size_MHz": 2.89, "highest_NQR_line_MHz": 1.65}}}, "ground_state": {"method": "r²SCAN+rVV10", "program": "dft", "energy_above_hull_meV_per_atom": 41, "magnetic_order": "ferromagnetic", "kind_of_order_is_decided_in_this_method": false}, "notes_on_the_results": {"notes": ["By Löwdin's projections, V's d orbitals hold 3.69 electrons, and dxy + dx²−y² − (dxz + dyz)/2 − dz² is −0.43, with z along the axis of Vzz. These counts move charge from anions to cations, so they compare only between sites with like neighbours, and to about 0.03 electron. A positive imbalance makes Vzz more positive, but uneven p orbitals, which aren't counted, often outweigh it.", "The gradients are those of the magnetic state, whose order, uneven filling of the orbitals or slight distortion can give a site a gradient or an asymmetry that the structure's symmetry forbids. Where it makes a site's atoms differ, the largest is given. Vzz runs from −1.19 to +1.72 at S3. An NQR line leaves out the hyperfine field of that order, which would split it.", "Where the asymmetry is near 1, Vzz's sign and axis say little.", "The remaining notes are on the crystal's structure and ground state.", "The magnetic order is undecided, since an order that lay near or below parallel spins in rougher runs has no final run on this structure.", "A distortion to a lower symmetry strains the crystal by up to 0.5% and shifts atoms by up to 0.03 Å, which is averaged out in the structure that is given.", "Calculated moments can open a gap as narrow as this crystal's in one that is really a metal, as r²SCAN's do in TaSe₂, though a real gap may also be wider."]}, "run_times": {"this_property": ["r²SCAN+rVV10 single point with electric field gradients (28 atoms, 60 k-points, spin-polarised): 2.2 min on 16 vCPUs (AMD EPYC).", "r²SCAN+rVV10 single point (28 atoms, 60 k-points, spin-polarised): 2.4 min on 16 vCPUs (AMD EPYC).", "Together these used 74 vCPU-minutes."]}}